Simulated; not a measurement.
{"formula": "Li4VN3", "space_group": "Ibca", "property": "electric field gradients and quadrupole couplings", "method": {"name": "r²SCAN", "program": "dft", "known_error": "In our tests on 74 crystals, 83 quadrupole couplings of various elements lay typically 10% from the measured ones, and within 25% four times in five, though small ones can be far off."}, "notes": ["The gradients are for atoms at rest. Vzz is the tensor's principal value of largest size. A coupling is the size of eQVzz/h, for the isotope's tabulated quadrupole moment Q (Stone, IAEA, INDC(NDS)-0833, 2021). A site's number counts its element's sites in the structure's order.", "The remaining notes are on the crystal's structure and ground state.", "The gap in r²SCAN is typically 20 to 30% too narrow, by our tests."], "caution": "Some of these results are doubtful; see the notes after them.", "values": {"sites": {"Li1": {"Vzz_1e21_V_per_m2": -0.061, "asymmetry": 0.3, "isotope": "7Li", "quadrupole_coupling_size_MHz": 0.059, "highest_NQR_line_MHz": 0.03}, "Li2": {"Vzz_1e21_V_per_m2": 0.077, "asymmetry": 0.17, "isotope": "7Li", "quadrupole_coupling_size_MHz": 0.074, "highest_NQR_line_MHz": 0.037}, "Li3": {"Vzz_1e21_V_per_m2": 0.23, "asymmetry": 0.33, "isotope": "7Li", "quadrupole_coupling_size_MHz": 0.219, "highest_NQR_line_MHz": 0.111}, "V": {"Vzz_1e21_V_per_m2": 2.71, "asymmetry": 0.14, "Vzz_axis": "at 73° to its shortest bond (to N)", "isotope": "51V", "quadrupole_coupling_size_MHz": 3.41, "highest_NQR_line_MHz": 0.729}, "N1": {"Vzz_1e21_V_per_m2": -0.96, "asymmetry": 0.92, "isotope": "14N", "quadrupole_coupling_size_MHz": 0.473, "highest_NQR_line_MHz": 0.464}, "N2": {"Vzz_1e21_V_per_m2": 1.69, "asymmetry": 0.45, "isotope": "14N", "quadrupole_coupling_size_MHz": 0.836, "highest_NQR_line_MHz": 0.722}}}, "structure": {"cell": {"a": 4.781, "b": 9.319, "c": 13.487}, "sites": [["Li", "8c", 0.1109, 0, 0.25], ["Li", "8e", 0, 0.25, 0.2244], ["Li", "16f", 0.0384, 0.035, 0.0811], ["V", "8e", 0, 0.25, 0.419], ["N", "8d", 0.25, 0.356, 0], ["N", "16f", 0.1644, 0.1264, 0.8394]], "relaxed_in": "r²SCAN", "starting_structure": "a guess, made by putting other elements into another crystal's structure, and relaxing or resizing it with learned potentials"}, "ground_state": {"method": "r²SCAN", "program": "dft", "energy_above_hull_meV_per_atom": 0, "magnetic_order": "none"}, "notes_on_the_results": {"notes": ["Among the atoms of V, Vzz lies along 2 different directions.", "By Löwdin's projections, V's d orbitals hold 3.54 electrons, and dxy + dx²−y² − (dxz + dyz)/2 − dz² is +0.10, with z along the axis of Vzz. These counts move charge from anions to cations, so they compare only between sites with like neighbours, and to about 0.03 electron. A positive imbalance makes Vzz more positive, but uneven p orbitals, which aren't counted, often outweigh it.", "Where the asymmetry is near 1, Vzz's sign and axis say little."]}, "run_times": {"this_property": ["r²SCAN single point with electric field gradients (32 atoms, 135 k-points): 8 s on 16 vCPUs (Intel Xeon).", "r²SCAN single point (32 atoms, 135 k-points): 8 s on 16 vCPUs (Intel Xeon).", "Together these used 4.3 vCPU-minutes."]}}